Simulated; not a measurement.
{"formula": "ZrRh2Cu", "space_group": "P4/mmm", "property": "plasma frequency and Fermi velocity", "method": {"name": "r²SCAN", "program": "The DFT code and BoltzTraP2 26.3.1", "known_error": "In our tests on 28 metals, its plasma frequencies missed the measured ones by 13% in the median and were mostly too high, most of all in the magnets Fe and FeSn, at 1.7 and 2.6 times the measured."}, "notes": ["BoltzTraP2 interpolated the bands from 774 irreducible k-points. The sums over the Fermi surface are at 300 K, without spin–orbit coupling. The plasma frequency is Drude's, unscreened. All electrons are taken to have one mean free path λ, which isn't calculated. Correlations that make electrons heavier are left out."], "structure": {"cell": {"a": 4.015, "c": 3.662}, "sites": [["Zr", "1a", 0, 0, 0], ["Rh", "2e", 0, 0.5, 0.5], ["Cu", "1c", 0.5, 0.5, 0]], "relaxed_in": "r²SCAN", "starting_structure": "a calculated one from the Alexandria database"}, "values": {"plasma_frequency_eV": 4.35, "rms_fermi_velocity_1e5_m_per_s": 3.9, "resistivity_times_mean_free_path_1e-16_ohm_m2": 11.6, "lowest_plasma_frequency_eV": 3.75, "highest_plasma_frequency_eV": 4.61, "resistivity_times_mean_free_path_along_best_axis_1e-16_ohm_m2": 9.93, "resistivity_times_mean_free_path_along_worst_axis_1e-16_ohm_m2": 17.7}, "ground_state": {"method": "r²SCAN", "program": "dft", "energy_above_hull_meV_per_atom": 0, "magnetic_order": "none"}, "notes_on_the_results": {"notes": ["The plasma frequency is 4.61 eV in the ab plane and 3.75 along c, with a root mean square of 4.35. On their own k-mesh, these sums have 0.70 states per eV and atom at the Fermi level.", "The resistivity times λ is 9.93 × 10⁻¹⁶ Ω m² in the ab plane and 17.7 along c, with a harmonic mean of 11.6."]}, "run_times": {"this_property": ["r²SCAN single point with band energies, 5 runs (4 atoms, 686 k-points): from 10 s (bands at 125 k-points) to 25 s (bands at 774 k-points) on 4 vCPUs (AMD EPYC), summing to 74 s.", "BoltzTraP2, band interpolation and Boltzmann transport, 3 runs (4 atoms, 5 bands): from 9 s (125 irreducible k-points) to 12 s (774 irreducible k-points) on 4 vCPUs (Intel Xeon), summing to 31 s.", "Together these used 7.0 vCPU-minutes."]}}